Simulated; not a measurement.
{"step": "Rh(PF3)2* → Rh(PF3)* + PF3*", "covered_by": "Si*, 20 in the cell, or 12.6 a nm²", "face": "MnP-type RhSi(011)", "about": "Part of a network of reactions for the thermal atomic layer deposition of RhSi on itself. The slab was cut from the crystal at rev-vdW-DF2's lattice (a = 5.570, b = 3.107, c = 6.393 Å), and is 7.0 Å thick, with its lowest 50% of atoms held and Si outermost. In rev-vdW-DF2 it had the lowest surface energy of 38 endings of 9 low-index faces that aren't polar, each in its smallest cell, at chemical potentials midway between those of the film's equilibria with its two neighbouring solids. In rev-vdW-DF2's tests of this slab with Cl, CO and an adatom, a finer k-mesh than the energies' moved an energy of adsorption by up to 0.02 eV (1.2%), and more held layers by 0.05 eV (3.8%), where the percentages are of those energies' mean size. The film is taken to be this form of the crystal, though it may grow in another, or be amorphous.", "method": "Plane-wave PAW DFT in our DFT code. rev-vdW-DF2 made the structures and vibrations, from starts that learned potentials proposed, and r²SCAN+rVV10, optB88-vdW and RPBE are single points on those structures. optB88-vdW is close kin to rev-vdW-DF2, so their agreement shows little. RPBE has no dispersion, so it binds large fragments too weakly, to the slab and to each other. A star marks what is adsorbed. Energies are electronic, with no zero-point energy unless they say so. PET-MAD ran with D3 dispersion. The slab is Rh48Si48, with its lowest 48 atoms held, in a cell of 1.58 nm² by 27.5 Å, with a dipole correction. Its k-mesh is 2×2 shifted for structures and 2×2 shifted for energies, which are extrapolated from a Gaussian smearing of 0.2 eV. Each energy had a search for lower electronic states. rev-vdW-DF2's also tested for a magnet, and the other methods have spin only where it found one. In a bond or a structure the slab's atoms are marked (s) and the layer's (l), and z is from the slab's highest atom under the layer alone. Atoms count as bonded within 1.22 times the sum of their covalent radii plus 0.1 Å, and hollows of different stacking aren't told apart. Wavenumbers are with the slab held still, so by the reduced mass the stretch of a bond to one of its atoms is too low, by up to about half where that atom is much the lighter. The layer is held still too, so the stretch of a heavy atom's bond to one of its light atoms can be several times too low. The layer serves as the surface. Its atoms stay near their places in the lowest arrangement found in which all touch the slab, and none of the slab's moves by over about 1.8 Å. Each energy is taken against that layer alone. Whatever the equation names is added to the whole layer. Whether such a layer would form, or last at a process's temperature, isn't tested here. Each reactant and product is at its lowest found, in a cell of its own with the whole layer.", "the_layer_alone_in_rev-vdW-DF2": {"copies_by_their_bonds": {"Si to 2 Rh and 1 Si": 8, "Si to 1 Rh and 1 Si": 7, "Si to 1 Si": 3, "Si to 2 Rh": 1, "Si to 1 Rh and 2 Si": 1}, "contacts_of_bonding_length_between_copies": {"Si–Si": 27}}, "search": "The learned potential PET-MAD began 18 scans and 40 guesses with the bonds half made, and refined the lowest. DFT tried 2 of its lowest paths, and a lower one may exist. Moves between sites are taken to be faster than the step.", "known_errors": ["Against 15 barriers of small molecules on Ru, Rh, Ir and NiAl, derived from measurements (three are those of functionals that match molecular beams, one of them RPBE), the mean absolute error was 0.41 eV (46% of the mean size) in rev-vdW-DF2, 0.50 (55%) in r²SCAN+rVV10, 0.35 (39%) in optB88-vdW and 0.16 (18%) in RPBE. On average rev-vdW-DF2 put the 7 from the gas 0.56 eV (77%) too low, the 5 splittings on the surface 0.29 eV (31%) too low and the 3 recombinations 0.28 eV (22%) too high. In rev-vdW-DF2, 29 differences between them of over 0.2 eV (0.87 on average) were 58% off, and 86% had the right sign. So rev-vdW-DF2 missed our pass mark (0.2 eV and 25%, with differences under 50% off and 85% right in sign). RPBE met it. Trends between faces are barely tested. No measured case had a halogen, a precursor or a large ligand, or was on Mo or a silicide.", "In all 26 whole reactions that were checked against tabulated enthalpies (of metal halides, carbonyls and RuO₄), all four methods put the way from the gaseous precursor to the film too far uphill, by a mean 1.6 to 1.9 eV a molecule (47% to 57% of the mean size). Their spread doesn't show this error, and how it's shared among the steps is unknown.", "That check is of clean faces. Among spectators only two values were checked, water's binding among O on Ru and CO's barrier to burning among O on Rh (with 0.44 of a layer, against the measured 0.5), and the mean absolute error was 0.18 eV (20% of the mean size) in rev-vdW-DF2, 0.33 (37%) in r²SCAN+rVV10, 0.18 (21%) in optB88-vdW and 0.27 (30%) in RPBE. These are too few for a pass.", "A lower arrangement may exist. A fragment that is no step's reactant has seldom had such a start.", "Of 161 random states and tops on covered faces, a search twice as long from another seed found one lower by over 0.1 eV for 29 (18%), by 1.12 eV at most, and only a higher one for 25. It found one for 1 of the 2 that had none.", "In 14 random cases with no spin in the narrower cells, VASP's r²SCAN+rVV10 gave the saddles' heights over their two ends within 0.008 eV of this program's on average (1.0% of their mean size), and 0.04 eV at worst."], "outcome": "The top is a saddle that was converged on DFT's forces, with a negative curvature along its mode. DFT relaxations from its two sides gave the structures before and after it. Those could stop at 0.05 eV/Å, so either may be a shelf and no true minimum.", "top_above_the_reactants_eV": {"covered": {"rev-vdW-DF2": 0.6, "r²SCAN+rVV10": 0.58, "optB88-vdW": 0.64, "RPBE": 0.94, "range": "0.36 eV, 52% of their mean size (0.06 eV without RPBE)"}, "clean": {"rev-vdW-DF2": 1.4, "r²SCAN+rVV10": 1.55, "optB88-vdW": 1.37, "RPBE": 1.44}}, "top_above_the_products_eV": {"covered": {"rev-vdW-DF2": 0.69, "r²SCAN+rVV10": 0.72, "optB88-vdW": 0.64, "RPBE": 0.92, "range": "0.28 eV, 38% of their mean size (0.08 eV without RPBE)"}, "clean": {"rev-vdW-DF2": 0.81, "r²SCAN+rVV10": 0.84, "optB88-vdW": 0.8, "RPBE": 0.94}}, "reaction_energy_eV": {"covered": {"rev-vdW-DF2": -0.09, "r²SCAN+rVV10": -0.14, "optB88-vdW": 0.01, "RPBE": 0.02, "range": "0.16 eV, of values near zero (0.15 eV without RPBE)", "signs": "too near zero to tell"}, "clean": {"rev-vdW-DF2": 0.59, "r²SCAN+rVV10": 0.71, "optB88-vdW": 0.56, "RPBE": 0.5}}, "rise_of_the_top_from_the_clean_face_eV": {"rev-vdW-DF2": -0.6, "r²SCAN+rVV10": -0.73, "optB88-vdW": -0.58, "RPBE": -0.54, "range": "0.19 eV, 31% of their mean size (0.15 eV without RPBE)", "signs": "agree"}, "rates": {"about": "By transition-state theory, at kT/h over the highest in free energy of the top and the two sides, with no tunnelling, diffusion or count of equivalent paths. Where two fragments meet, a constant is per site, and is to be multiplied by both coverages. The adsorbate's atoms vibrate harmonically on a rigid slab, with imaginary modes and those under 50 cm⁻¹ raised to that, which understates the entropy of what is loosely bound. They leave out the layer's own vibrations and the entropy of its arrangements.", "°C": [200, 300, 400], "forward": {"rev-vdW-DF2_zero_point_change_to_the_top_eV": -0.03, "rev-vdW-DF2_prefactor_over_the_top_at_300_°C_per_s": "6.2e+12", "log10_rate_constant_per_s": {"rev-vdW-DF2": [6.6, 7.7, 8.5], "r²SCAN+rVV10": [6.9, 7.9, 8.7], "optB88-vdW": [6.2, 7.4, 8.2], "RPBE": [3.0, 4.8, 6.0], "range": [3.9, 3.1, 2.7], "range_without_RPBE": [0.7, 0.5, 0.5]}}, "backward": {"rev-vdW-DF2_zero_point_change_to_the_top_eV": -0.01, "rev-vdW-DF2_prefactor_over_the_top_at_300_°C_per_s": "4.0e+12", "log10_rate_constant_per_s": {"rev-vdW-DF2": [5.3, 6.6, 7.5], "r²SCAN+rVV10": [5.0, 6.4, 7.3], "optB88-vdW": [5.9, 7.1, 7.9], "RPBE": [2.9, 4.6, 5.8], "range": [3.0, 2.5, 2.1], "range_without_RPBE": [0.9, 0.7, 0.6]}}}, "in_rev-vdW-DF2": {"apart": {"Rh(PF3)2*": "Rh to 3 Si", "Rh(PF3)*": "Rh to 2 Rh and 5 Si", "PF3*": "P to 2 Si"}, "along_the_path": {"before": {"eV_against_the_top_on_the_structures_mesh": -0.23, "parting_Rh1–P7_Å": 2.29, "bonded": "Rh to 3 Si"}, "top": {"eV_against_the_top_on_the_structures_mesh": 0.0, "parting_Rh1–P7_Å": 2.83, "bonded": "Rh to 2 Rh and 4 Si"}, "after": {"eV_against_the_top_on_the_structures_mesh": -0.54, "parting_Rh1–P7_Å": 4.58, "bonded": "Rh to 2 Rh and 5 Si"}}, "at_the_top": {"bonds_to_the_slab_Å": {"Rh1–Si(l)": [2.37, 2.54], "Rh1–Si(s)": [2.38, 2.87], "Rh1–Rh(s)": [3.0, 3.04]}, "own_bonds_Å": {"Rh1–P3": 2.17, "F2–P3": 1.58, "P3–F4": 1.58, "P3–F5": 1.58, "Rh1–P7": 2.83, "F6–P7": 1.6, "P7–F8": 1.59, "P7–F9": 1.59}, "bader_charge_e": -0.62, "bader_charges_e": {"Rh1": -0.54, "F2": -0.79, "P3": 2.41, "F4": -0.82, "F5": -0.8, "F6": -0.8, "P7": 2.31, "F8": -0.79, "F9": -0.79}, "work_function_eV": {"the_layer_alone": 4.66, "with_it": 4.84}, "wavenumbers_cm-1": "84i 42 46 55 61 67 79 90 102 108 123 149 203 210 266 316 332 352 363 443 496 744 772 783 793 818 825", "structure_Å": "Rh1 0.00 0.00 1.78; F2 -0.46 -1.28 4.73; P3 -1.15 -0.47 3.56; F4 -2.43 -1.40 3.45; F5 -1.81 0.66 4.45; F6 3.37 1.23 4.01; P7 2.00 0.44 3.73; F8 1.17 1.13 4.89; F9 2.38 -0.89 4.50; Rh(s) -0.62 1.11 -0.98; Rh(s) 1.41 -0.85 -0.73; Si(s) 1.69 1.41 -0.06; Si(s) -0.95 -1.12 -0.09; Si(l) 0.94 -2.14 1.40; Si(l) -1.58 1.88 1.13"}}, "run_times": ["a search for a fragment's layers with the learned potential PET-MAD (132 atoms): 6,828 s on 16 vCPUs (AMD EPYC).", "anneals by molecular dynamics, and relaxations with a learned potential, and not DFT (116 atoms): 104 s on one shared H100.", "relaxations with a learned potential, and not DFT (116 atoms): 1 s on one shared H100.", "rev-vdW-DF2 relaxation of a slab in our DFT code, 5 runs (116 atoms): 104 to 245 s each on 16 vCPUs (AMD EPYC, Intel Xeon).", "rev-vdW-DF2 single point on a slab in our DFT code, with a search for lower electronic states, 4 runs (116 to 125 atoms): 54 to 609 s each on 16 vCPUs (AMD EPYC, Intel Xeon).", "a search for a fragment's poses with the learned potential PET-MAD (125 atoms): 2,028 s on 16 vCPUs (Intel Xeon).", "a search for a step's saddles with the learned potential PET-MAD (125 atoms): 1,242 s on 16 vCPUs (AMD EPYC).", "rev-vdW-DF2 search for a saddle and its ends in our DFT code, with the learned potential PET-MAD choosing the steps (125 atoms): 4,307 s on 16 vCPUs (AMD EPYC).", "r²SCAN+rVV10 single point on a slab in our DFT code, with a search for lower electronic states, 2 runs (116 to 125 atoms): 153 to 395 s each on 16 vCPUs (AMD EPYC, Intel Xeon).", "optB88-vdW single point on a slab in our DFT code, with a search for lower electronic states, 2 runs (116 to 125 atoms): 95 to 109 s each on 16 vCPUs (Intel Xeon).", "RPBE single point on a slab in our DFT code, with a search for lower electronic states, 2 runs (116 to 125 atoms): 56 to 84 s each on 16 vCPUs (Intel Xeon).", "rev-vdW-DF2 force constants of an adsorbate by finite differences in our DFT code, 2 runs (125 atoms): 590 to 675 s each on 16 vCPUs (AMD EPYC)."]}